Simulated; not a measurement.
{"formula": "Mg2MnAu8", "space_group": "C2/m", "property": "relaxed structure and formation energy", "method": {"name": "r²SCAN", "program": "dft", "known_error": "On magnetic metals in our tests, it missed measured formation enthalpies by 0.08 eV per atom and volumes by 2% on average. Its competing phases and elements may have used any of our builds. Put on one zero, their energies agreed within 0.13 meV per atom in nine of ten, but about one magnetic run in fifty ended in another state."}, "notes": ["A learned potential took the relaxation's first steps, and DFT finished it. No distortion of lower symmetry was looked for, except any that an order of spins or orbitals brings, so the crystal may be unstable against one.", "The values with spin–orbit coupling rest on a further run, with no atom moved and the spins started along c. All the others leave it out.", "The hull is built from a list of measured and predicted phases of these elements, in the same method. Most of those were relaxed by a learned potential and then loosely by DFT, which in a few left the potential's cell as it was.", "In our tests the cohesive energies of 22 transition metals missed by 0.4 eV per atom on average, and a compound carries its elements' errors in proportion.", "The states at the Fermi level are averaged over about 0.1 eV.", "A label such as Au1 counts that element's sites, in the structure's order.", "The formation energy is relative to hcp Mg, antiferromagnetic δ-Mn (lower in r²SCAN than its usual form) and fcc Au.", "Our list of phases has no other structure of this formula, so none was compared.", "r²SCAN can give a metal moments that are too large, or that the real one lacks, and can choose the wrong order."], "caution": "Some of these results are doubtful; see the notes after them.", "values": {"formation_energy_eV_per_atom": -0.347, "energy_above_hull_meV_per_atom": 31, "cohesive_energy_eV_per_atom": 3.44, "band_gap_eV": 0.0, "states_at_fermi_level_per_eV_per_atom": 0.26, "unenhanced_sommerfeld_coefficient_mJ_per_K2_per_mol_of_atoms": 0.62, "density_g_per_cm3": 14.72, "volume_Å3_per_atom": 17.23, "magnetic_order": "ferromagnetic", "kind_of_order_is_decided_in_this_method": false, "net_moment_μB_per_formula_unit": 4.49, "formation_energy_with_spin_orbit_eV_per_atom": -0.355, "band_gap_with_spin_orbit_eV": 0.0, "states_at_fermi_level_with_spin_orbit_per_eV_per_atom": 0.27, "dimensions_of_bonding": 3, "is_polar": false, "nearest_neighbours_Å": {"Mg–Au": 2.8, "Mn–Au": 2.84, "Au–Au": 2.85}, "neighbours": {"Mg": "10 Au at 2.80 to 2.92 Å and 2 Mg at 3.17 Å [cuboctahedron]", "Mn": "12 Au at 2.84 to 2.93 Å [cuboctahedron]", "Au1": "3 Mg (2 at 2.80 and 1 at 2.91 Å), 8 Au at 2.85 to 3.18 Å and 1 Mn at 2.87 Å [cuboctahedron]", "Au2": "3 Mg (1 at 2.83 and 2 at 2.84 Å), 1 Mn at 2.84 Å and 8 Au (2 at 2.87, 4 at 2.91 and 2 at 2.95 Å) [cuboctahedron]", "Au3": "7 Au at 2.85 to 2.95 Å, 3 Mg (2 at 2.85 and 1 at 2.92 Å) and 2 Mn at 2.93 Å [cuboctahedron]", "Au4": "1 Mg at 2.83 Å, 9 Au at 2.87 to 3.06 Å and 2 Mn at 2.89 Å [cuboctahedron]"}, "lowest_mixture_of_other_formulas": [{"formula": "MgAu3", "space_group": "Cmcm", "share_of_atoms": 0.727, "formation_energy_eV_per_atom": -0.408, "structure_is_from": "the Materials Project"}, {"formula": "MnAu2", "space_group": "I4/mmm", "share_of_atoms": 0.273, "formation_energy_eV_per_atom": -0.299, "structure_is_from": "the Materials Project"}], "energy_above_that_mixture_meV_per_atom": 31}, "structure": {"cell": {"a": 14.681, "b": 4.109, "c": 6.571, "beta": 107.03}, "sites": [["Mg", "4i", 0.2792, 0, 0.3467], ["Mn", "2a", 0, 0, 0], ["Au", "4i", 0.099, 0, 0.4477], ["Au", "4i", 0.1773, 0, 0.9086], ["Au", "4i", 0.3582, 0, 0.8098], ["Au", "4i", 0.4592, 0, 0.2693]], "relaxed_in": "r²SCAN", "before_relaxation": {"source": "a calculated one from the Alexandria database", "space_group": "Immm", "cell": {"a": 4.479, "b": 6.688, "c": 13.354}, "sites": [["Mg", "4i", 0, 0, 0.3032], ["Mn", "2a", 0, 0, 0], ["Au", "4h", 0, 0.2179, 0.5], ["Au", "4j", 0.5, 0, 0.1659], ["Au", "8l", 0, 0.284, 0.1415]]}}, "notes_on_the_results": {"notes": ["The crystal's relaxation began in space group Immm with 11 atoms in the primitive cell, and didn't keep that symmetry.", "The magnetic order is undecided, since an order that lay near or below parallel spins in rougher runs has no final run on this structure."]}, "run_times": {"relaxation_and_ground_state": ["The learned potential PET-OMat, first guess at the structure, which DFT may not use (11 atoms): 8 s on 4 vCPUs (Intel Xeon).", "r²SCAN single point, 9 runs (11 atoms, spin-polarised): from 20 s (48 k-points) to 44 s (240 k-points, light settings) on 4 vCPUs (Intel Xeon), summing to 5.2 min.", "r²SCAN single point, 22 runs (spin-polarised): from 6 s (11 atoms, 240 k-points, light settings) to 2.1 min (22 atoms, 288 k-points) on 16 vCPUs, summing to 11 min.", "r²SCAN relaxation, 8 runs (spin-polarised): from 13 s (22 atoms, 96 k-points, 2 steps) to 3.2 min (22 atoms, 288 k-points, 11 steps) on 16 vCPUs, summing to 10 min.", "r²SCAN single point with band energies (11 atoms, 512 k-points, bands at 366 k-points, spin-polarised): 36 s on 16 vCPUs (AMD EPYC).", "r²SCAN single point with density of states (11 atoms, 135 k-points, 1,080-point k-mesh for the density of states, spin-polarised): 14 s on 16 vCPUs (AMD EPYC).", "r²SCAN+SOC single point with density of states (11 atoms, 135 k-points, 1,080-point k-mesh for the density of states): 74 s on 16 vCPUs (AMD EPYC).", "Together these used 6.6 vCPU-hours."]}}